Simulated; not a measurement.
{"series": "Responses to fields and strains: HfO2 with 2 La on cation sites and 1 anion vacancy, in a cell of 32 formula units, stress-free", "what_changes": "the dopants' arrangement", "about": "These values are gathered from the members' own records, and the series may have further members that aren't given here. A pair of members is compared in the methods that have both. The methods disagree on it if two put it in opposite orders, each by more than any stated margin, and it's otherwise too close to tell if one is within that margin. Signs are counted likewise. A percentage is null where the mean size is within the margin. Agreement between methods doesn't show that they're right.", "quantities": [{"quantity": "the polar phase's mean static permittivity", "methods_and_checks": ["DFT, for one domain at 0 K, from structures that the learned potential PET-MAD proposed. Each functional has its own relaxations. Against measurements, the static permittivity of stress-free cells in r²SCAN+rVV10 had errors of −31 to +145% (8 values) in HfO2 and its alloys and −11 to +27% (6 values) in ZrO2 and its alloys."], "members": [{"member": "in quasi-random arrangement 1", "r²SCAN+rVV10": 22.0, "r²SCAN": 22.8, "PBEsol": 23.3, "LDA": 22.0, "HSE06": 22.0}, {"member": "in quasi-random arrangement 2", "r²SCAN+rVV10": 23.7, "r²SCAN": 24.3, "PBEsol": 25.5, "LDA": 24.6, "HSE06": 23.6}, {"member": "in quasi-random arrangement 3", "r²SCAN+rVV10": 24.4, "r²SCAN": 25.8, "PBEsol": 26.5, "LDA": 25.7, "HSE06": 26.1}, {"member": "filling adjacent cation planes in turn, normal to the polar phase's b axis", "r²SCAN+rVV10": 22.5, "r²SCAN": 23.3, "PBEsol": 24.0, "LDA": 22.7, "HSE06": 22.5}, {"member": "filling adjacent cation planes in turn, normal to the polar phase's c axis", "r²SCAN+rVV10": 22.0, "r²SCAN": 22.8, "PBEsol": 23.3, "LDA": 22.0, "HSE06": 21.9}], "agreement": {"margin": 0.2, "all methods": {"on_each_member's_sign": {"agree": 5, "disagree": 0}, "on_each_pair's_order": {"agree": 9, "disagree": 0, "too_close_to_tell": 1}}, "r²SCAN against r²SCAN+rVV10": {"on_each_member's_sign": {"agree": 5, "disagree": 0}, "on_each_pair's_order": {"agree": 9, "disagree": 0, "too_close_to_tell": 1}, "mean_difference": 0.88, "mean_absolute_difference_as_percent_of_the_mean_size": 3.8, "mean_absolute_difference_in_changes_between_members_as_percent_of_their_mean_size": 24.6}, "PBEsol against r²SCAN+rVV10": {"on_each_member's_sign": {"agree": 5, "disagree": 0}, "on_each_pair's_order": {"agree": 9, "disagree": 0, "too_close_to_tell": 1}, "mean_difference": 1.6, "mean_absolute_difference_as_percent_of_the_mean_size": 7.0, "mean_absolute_difference_in_changes_between_members_as_percent_of_their_mean_size": 32.3}, "LDA against r²SCAN+rVV10": {"on_each_member's_sign": {"agree": 5, "disagree": 0}, "on_each_pair's_order": {"agree": 9, "disagree": 0, "too_close_to_tell": 1}, "mean_difference": 0.48, "mean_absolute_difference_as_percent_of_the_mean_size": 2.1, "mean_absolute_difference_in_changes_between_members_as_percent_of_their_mean_size": 53.8}, "HSE06 against r²SCAN+rVV10": {"on_each_member's_sign": {"agree": 5, "disagree": 0}, "on_each_pair's_order": {"agree": 9, "disagree": 0, "too_close_to_tell": 1}, "mean_difference": 0.3, "mean_absolute_difference_as_percent_of_the_mean_size": 1.7, "mean_absolute_difference_in_changes_between_members_as_percent_of_their_mean_size": 56.9}}}, {"quantity": "the polar phase's e33, in C/m²", "methods_and_checks": ["DFT, for one domain at 0 K, from structures that the learned potential PET-MAD proposed. Each functional has its own relaxations. Signs are for an axis along the polarisation, as counted from the fluorite structure. This quantity wasn't checked against measurements in HfO2 or ZrO2."], "members": [{"member": "in quasi-random arrangement 1", "r²SCAN+rVV10": -1.46, "r²SCAN": -1.35, "PBEsol": -1.4, "LDA": -1.54, "HSE06": -1.37}, {"member": "in quasi-random arrangement 2", "r²SCAN+rVV10": -1.04, "r²SCAN": -0.91, "PBEsol": -0.96, "LDA": -1.04, "HSE06": -0.85}, {"member": "in quasi-random arrangement 3", "r²SCAN+rVV10": -2.42, "r²SCAN": -2.45, "PBEsol": -2.57, "LDA": -3.04, "HSE06": -2.71}, {"member": "filling adjacent cation planes in turn, normal to the polar phase's b axis", "r²SCAN+rVV10": -1.7, "r²SCAN": -1.54, "PBEsol": -1.6, "LDA": -1.84, "HSE06": -1.56}, {"member": "filling adjacent cation planes in turn, normal to the polar phase's c axis", "r²SCAN+rVV10": -1.53, "r²SCAN": -1.41, "PBEsol": -1.45, "LDA": -1.59, "HSE06": -1.44}], "agreement": {"margin": 0.015, "all methods": {"on_each_member's_sign": {"agree": 5, "disagree": 0}, "on_each_pair's_order": {"agree": 10, "disagree": 0}}, "r²SCAN against r²SCAN+rVV10": {"on_each_member's_sign": {"agree": 5, "disagree": 0}, "on_each_pair's_order": {"agree": 10, "disagree": 0}, "mean_difference": 0.098, "mean_absolute_difference_as_percent_of_the_mean_size": 6.7, "mean_absolute_difference_in_changes_between_members_as_percent_of_their_mean_size": 13.3}, "PBEsol against r²SCAN+rVV10": {"on_each_member's_sign": {"agree": 5, "disagree": 0}, "on_each_pair's_order": {"agree": 10, "disagree": 0}, "mean_difference": 0.034, "mean_absolute_difference_as_percent_of_the_mean_size": 5.8, "mean_absolute_difference_in_changes_between_members_as_percent_of_their_mean_size": 17.3}, "LDA against r²SCAN+rVV10": {"on_each_member's_sign": {"agree": 5, "disagree": 0}, "on_each_pair's_order": {"agree": 10, "disagree": 0}, "mean_difference": -0.18, "mean_absolute_difference_as_percent_of_the_mean_size": 11.0, "mean_absolute_difference_in_changes_between_members_as_percent_of_their_mean_size": 44.0}, "HSE06 against r²SCAN+rVV10": {"on_each_member's_sign": {"agree": 5, "disagree": 0}, "on_each_pair's_order": {"agree": 10, "disagree": 0}, "mean_difference": 0.044, "mean_absolute_difference_as_percent_of_the_mean_size": 9.8, "mean_absolute_difference_in_changes_between_members_as_percent_of_their_mean_size": 33.7}}}, {"quantity": "the polar phase's d33 with its plane clamped, in pm/V", "methods_and_checks": ["DFT, for one domain at 0 K, from structures that the learned potential PET-MAD proposed. Each functional has its own relaxations. Signs are for an axis along the polarisation, as counted from the fluorite structure. This quantity wasn't checked against measurements in HfO2 or ZrO2."], "members": [{"member": "in quasi-random arrangement 1", "r²SCAN+rVV10": -3.93, "r²SCAN": -3.62, "PBEsol": -3.93, "LDA": -4.16, "HSE06": -3.62}, {"member": "in quasi-random arrangement 2", "r²SCAN+rVV10": -2.63, "r²SCAN": -2.29, "PBEsol": -2.51, "LDA": -2.6, "HSE06": -2.07}, {"member": "in quasi-random arrangement 3", "r²SCAN+rVV10": -7.14, "r²SCAN": -7.27, "PBEsol": -8.13, "LDA": -10.2, "HSE06": -8.29}, {"member": "filling adjacent cation planes in turn, normal to the polar phase's b axis", "r²SCAN+rVV10": -4.61, "r²SCAN": -4.11, "PBEsol": -4.49, "LDA": -5.08, "HSE06": -4.12}, {"member": "filling adjacent cation planes in turn, normal to the polar phase's c axis", "r²SCAN+rVV10": -4.15, "r²SCAN": -3.81, "PBEsol": -4.1, "LDA": -4.35, "HSE06": -3.84}], "agreement": {"margin": 0.05, "all methods": {"on_each_member's_sign": {"agree": 5, "disagree": 0}, "on_each_pair's_order": {"agree": 10, "disagree": 0}}, "r²SCAN against r²SCAN+rVV10": {"on_each_member's_sign": {"agree": 5, "disagree": 0}, "on_each_pair's_order": {"agree": 10, "disagree": 0}, "mean_difference": 0.272, "mean_absolute_difference_as_percent_of_the_mean_size": 7.2, "mean_absolute_difference_in_changes_between_members_as_percent_of_their_mean_size": 13.3}, "PBEsol against r²SCAN+rVV10": {"on_each_member's_sign": {"agree": 5, "disagree": 0}, "on_each_pair's_order": {"agree": 10, "disagree": 0}, "mean_difference": -0.14, "mean_absolute_difference_as_percent_of_the_mean_size": 5.7, "mean_absolute_difference_in_changes_between_members_as_percent_of_their_mean_size": 24.1}, "LDA against r²SCAN+rVV10": {"on_each_member's_sign": {"agree": 5, "disagree": 0}, "on_each_pair's_order": {"agree": 10, "disagree": 0}, "mean_difference": -0.786, "mean_absolute_difference_as_percent_of_the_mean_size": 17.8, "mean_absolute_difference_in_changes_between_members_as_percent_of_their_mean_size": 66.5}, "HSE06 against r²SCAN+rVV10": {"on_each_member's_sign": {"agree": 5, "disagree": 0}, "on_each_pair's_order": {"agree": 10, "disagree": 0}, "mean_difference": 0.104, "mean_absolute_difference_as_percent_of_the_mean_size": 12.6, "mean_absolute_difference_in_changes_between_members_as_percent_of_their_mean_size": 37.1}}}, {"quantity": "the tetragonal phase's mean static permittivity", "methods_and_checks": ["DFT, for one domain at 0 K, from structures that the learned potential PET-MAD proposed. Each functional has its own relaxations. Against measurements, the static permittivity of stress-free cells in r²SCAN+rVV10 had errors of −31 to +145% (8 values) in HfO2 and its alloys and −11 to +27% (6 values) in ZrO2 and its alloys."], "members": [{"member": "in quasi-random arrangement 1", "note": "In every method the tetragonal cell has distorted with the cell's own period, and only 30 to 50% of the Hf and Zr that could have eight bonds keep them. That can halve its permittivity.", "r²SCAN+rVV10": 39.4, "r²SCAN": 33.8, "PBEsol": 38.9, "LDA": 33.9, "HSE06": 34.4}, {"member": "in quasi-random arrangement 2", "note": "In every method the tetragonal cell has distorted with the cell's own period, and only 27 to 30% of the Hf and Zr that could have eight bonds keep them. That can halve its permittivity.", "r²SCAN+rVV10": 29.3, "r²SCAN": 46.9, "PBEsol": 36.3, "LDA": 41.2, "HSE06": 30.6}, {"member": "in quasi-random arrangement 3", "note": "In every method the tetragonal cell has distorted with the cell's own period, and only 34 to 50% of the Hf and Zr that could have eight bonds keep them. That can halve its permittivity. In r²SCAN+rVV10 the tetragonal cell would deform if it were wholly free, so its permittivity is only that of a held cell. The other methods weren't tested for that. The tetragonal phase's ions don't respond linearly to fields of ±1 MV/cm in r²SCAN+rVV10, so its linear values may hold only for much smaller ones.", "PBEsol": 41.9, "LDA": 42.9, "HSE06": 32.4}, {"member": "filling adjacent cation planes in turn, normal to the polar phase's b axis", "note": "In every method the tetragonal cell has distorted with the cell's own period, and only 19 to 38% of the Hf and Zr that could have eight bonds keep them. That can halve its permittivity.", "r²SCAN+rVV10": 30.6, "r²SCAN": 28.3, "PBEsol": 31.7, "LDA": 28.8, "HSE06": 27.9}, {"member": "filling adjacent cation planes in turn, normal to the polar phase's c axis", "note": "In every method the tetragonal cell has distorted with the cell's own period, and only 27 to 30% of the Hf and Zr that could have eight bonds keep them. That can halve its permittivity. The tetragonal phase's ions don't respond linearly to fields of ±1 MV/cm in r²SCAN+rVV10, so its linear values may hold only for much smaller ones.", "r²SCAN+rVV10": 29.2, "r²SCAN": 44.7, "PBEsol": 35.6, "LDA": 41.5, "HSE06": 30.6}]}, {"quantity": "the monoclinic phase's mean static permittivity", "methods_and_checks": ["DFT, for one domain at 0 K, from structures that the learned potential PET-MAD proposed. Each functional has its own relaxations. Against measurements, the static permittivity of stress-free cells in r²SCAN+rVV10 had errors of −31 to +145% (8 values) in HfO2 and its alloys and −11 to +27% (6 values) in ZrO2 and its alloys."], "members": [{"member": "in quasi-random arrangement 1", "r²SCAN+rVV10": 18.1, "r²SCAN": 18.5, "PBEsol": 19.0, "LDA": 18.1, "HSE06": 17.9}, {"member": "in quasi-random arrangement 2", "r²SCAN+rVV10": 17.9, "r²SCAN": 18.4, "PBEsol": 18.9, "LDA": 18.0, "HSE06": 17.7}, {"member": "in quasi-random arrangement 3", "r²SCAN+rVV10": 18.1, "r²SCAN": 18.6, "PBEsol": 19.1, "LDA": 18.2, "HSE06": 17.9}, {"member": "filling adjacent cation planes in turn, normal to the polar phase's b axis", "r²SCAN+rVV10": 18.2, "r²SCAN": 18.6, "PBEsol": 19.1, "LDA": 18.2, "HSE06": 17.9}, {"member": "filling adjacent cation planes in turn, normal to the polar phase's c axis", "r²SCAN+rVV10": 17.8, "r²SCAN": 18.3, "PBEsol": 18.8, "LDA": 17.9, "HSE06": 17.8}], "agreement": {"margin": 0.2, "all methods": {"on_each_member's_sign": {"agree": 5, "disagree": 0}, "on_each_pair's_order": {"agree": 0, "disagree": 0, "too_close_to_tell": 10}}, "r²SCAN against r²SCAN+rVV10": {"on_each_member's_sign": {"agree": 5, "disagree": 0}, "on_each_pair's_order": {"agree": 2, "disagree": 0, "too_close_to_tell": 8}, "mean_difference": 0.46, "mean_absolute_difference_as_percent_of_the_mean_size": 2.6, "mean_absolute_difference_in_changes_between_members_as_percent_of_their_mean_size": null}, "PBEsol against r²SCAN+rVV10": {"on_each_member's_sign": {"agree": 5, "disagree": 0}, "on_each_pair's_order": {"agree": 2, "disagree": 0, "too_close_to_tell": 8}, "mean_difference": 0.96, "mean_absolute_difference_as_percent_of_the_mean_size": 5.3, "mean_absolute_difference_in_changes_between_members_as_percent_of_their_mean_size": null}, "LDA against r²SCAN+rVV10": {"on_each_member's_sign": {"agree": 5, "disagree": 0}, "on_each_pair's_order": {"agree": 2, "disagree": 0, "too_close_to_tell": 8}, "mean_difference": 0.06, "mean_absolute_difference_as_percent_of_the_mean_size": 0.3, "mean_absolute_difference_in_changes_between_members_as_percent_of_their_mean_size": null}, "HSE06 against r²SCAN+rVV10": {"on_each_member's_sign": {"agree": 5, "disagree": 0}, "on_each_pair's_order": {"agree": 0, "disagree": 0, "too_close_to_tell": 10}, "mean_difference": -0.18, "mean_absolute_difference_as_percent_of_the_mean_size": 1.0, "mean_absolute_difference_in_changes_between_members_as_percent_of_their_mean_size": null}}}]}